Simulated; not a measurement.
{"formula": "Y2H2Br3Cl", "space_group": "P3m1", "property": "effective masses", "method": {"name": "r²SCAN+rVV10 without spin–orbit coupling or phonons, as the bare bands' conductivity masses, averaged over each edge's carriers at 300 K", "program": "The DFT code and BoltzTraP2 26.3.1", "known_error": "In our tests against HSE06 with spin–orbit coupling, r²SCAN's mean masses were 8% off for the electrons of 12 semiconductors and 13% off for the holes of nine, which were mostly too light."}, "notes": ["A carrier's mass is the harmonic mean over directions.", "The distance to the next band is the least at one k-point, among the states within 0.1 eV of the edge.", "Coordinates of k are in the reciprocal axes of the conventional cell.", "The remaining notes are on the crystal's structure and ground state.", "The gap of a halide in r²SCAN+rVV10 is typically 25 to 35% too narrow, by our tests."], "values": {"electron_mass_mₑ": 1.6, "electron_masses_by_direction_mₑ": {"in the ab plane": 2.0, "along c": 1.2}, "electron_density_of_states_mass_mₑ": 4.7, "effective_density_of_conduction_states_at_300_K_per_cm3": 2.6e+20, "conduction_bottom_at": "near k = (0.15, 0, 0)", "distance_to_the_next_conduction_band_eV": 0.03, "hole_mass_mₑ": 1.7, "hole_masses_by_direction_mₑ": {"in the ab plane": 2.0, "along c": 1.4}, "hole_density_of_states_mass_mₑ": 2.3, "effective_density_of_valence_states_at_300_K_per_cm3": 8.6e+19, "valence_top_at": "Γ", "distance_to_the_next_valence_band_eV": 0.26}, "structure": {"cell": {"a": 3.795, "c": 13.732}, "sites": [["Y", "1a", 0, 0, 0], ["Y", "1a", 0, 0, 0.4883], ["H", "1b", "1/3", "2/3", 0.4896], ["H", "1c", "2/3", "1/3", 0.9999], ["Br", "1b", "1/3", "2/3", 0.1395], ["Br", "1b", "1/3", "2/3", 0.8604], ["Br", "1c", "2/3", "1/3", 0.6284], ["Cl", "1c", "2/3", "1/3", 0.363]], "relaxed_in": "r²SCAN+rVV10", "starting_structure": "a calculated one from the Open Quantum Materials Database"}, "ground_state": {"method": "r²SCAN+rVV10", "program": "dft", "energy_above_hull_meV_per_atom": 1, "magnetic_order": "none"}, "run_times": {"this_property": ["r²SCAN+rVV10 single point with band energies, 2 runs (8 atoms, 72 k-points): 6 s (bands at 1 k-point) and 12 s (bands at 42 k-points) on 4 vCPUs (AMD EPYC).", "r²SCAN+rVV10 single point with band energies, 4 runs (8 atoms, 72 k-points): from 6 s (bands at 136 k-points) to 14 s (bands at 320 k-points) on 16 vCPUs (AMD EPYC), summing to 40 s.", "BoltzTraP2, band interpolation and Boltzmann transport (8 atoms, 8 bands, 392 irreducible k-points): 5 s on 4 vCPUs (Intel Xeon).", "Together these used 12 vCPU-minutes."]}}